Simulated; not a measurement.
{"formula": "PtI2", "space_group": "P2_1/c", "property": "electric field gradients and quadrupole couplings", "method": {"name": "r²SCAN+rVV10", "program": "our DFT code", "known_error": "In our tests on 74 crystals, 83 quadrupole couplings of various elements lay typically 10% from the measured ones, and within 25% four times in five, though small ones can be far off."}, "notes": ["The gradients are for atoms at rest. Vzz is the tensor's principal value of largest size. A coupling is the size of eQVzz/h, for the isotope's tabulated quadrupole moment Q (Stone, IAEA, INDC(NDS)-0833, 2021). A site's number counts its element's sites in the structure's order.", "Spin–orbit coupling is left out, which can move the gradients at and beside Pt and I. In our tests it moved some heavy elements' by next to nothing, and Bi's in Bi₂Se₃ by over half.", "The remaining notes are on the crystal's structure and ground state.", "In our tests on compounds of Rh, Ir, Pd, Pt or Au with oxygen or a halogen, the gap in r²SCAN+rVV10 was typically 30 to 50% narrower than HSE06's, which may itself be too wide.", "With spin–orbit coupling a gap in r²SCAN+rVV10 is usually too narrow, so it needn't be nearer the real one than the gap without."], "caution": "The crystal's structure or ground state is in some doubt; see the notes after the results.", "structure": {"cell": {"a": 6.662, "b": 8.663, "c": 6.909, "beta": 103.15}, "sites": [["Pt", "4e", 0.2382, 0.1272, 0.4974], ["I", "4e", 0.0156, 0.5834, 0.7717], ["I", "4e", 0.4616, 0.1687, 0.2349]], "relaxed_in": "r²SCAN+rVV10", "starting_structure": "a calculated one from the Materials Project"}, "values": {"sites": {"Pt": {"Vzz_1e21_V_per_m2": null}, "I1": {"Vzz_1e21_V_per_m2": -64.5, "asymmetry": 0.29, "Vzz_axis": "at 89° to its shortest bond (to Pt)", "isotope": "127I", "quadrupole_coupling_size_MHz": 1072, "highest_NQR_line_MHz": 316}, "I2": {"Vzz_1e21_V_per_m2": -65.1, "asymmetry": 0.48, "Vzz_axis": "at 90° to its shortest bond (to Pt)", "isotope": "127I", "quadrupole_coupling_size_MHz": 1083, "highest_NQR_line_MHz": 312}}}, "ground_state": {"method": "r²SCAN+rVV10", "program": "our DFT code", "energy_above_hull_meV_per_atom": 16, "magnetic_order": "none"}, "notes_on_the_results": {"notes": ["In 10²¹ V/m², Vzz comes out as −6.39 (asymmetry 0.24) at Pt. That isn't given as a value, since it's what is left of large parts that cancel, on which our codes have disagreed.", "By Löwdin's projections, I1's p orbital along the axis of Vzz holds 1.97 electrons, and the two across it 1.54 each on average; I2's p orbital along the axis of Vzz holds 1.96 electrons, and the two across it 1.55 each on average. These counts move charge from anions to cations, so they compare only between sites with like neighbours, and to about 0.03 electron. In our tests such counts followed large changes of a gradient, but not always those of about 10%.", "The remaining notes are on the crystal's structure and ground state.", "Only estimates put some other structures of this formula higher, so one may still be lower. They rest partly on a stored DFT result in VASP's r²SCAN, shifted by a fit to the scale of our DFT code's r²SCAN+rVV10, and partly on a structure that a learned potential relaxed, and DFT didn't."]}, "run_times": {"this_property": ["Our DFT code, r²SCAN+rVV10 single point with electric field gradients (12 atoms, 108 k-points): 13 s on 16 vCPUs (AMD EPYC).", "Our DFT code, r²SCAN+rVV10 single point (12 atoms, 108 k-points): 30 s on 16 vCPUs (AMD EPYC).", "Together these used 11 vCPU-minutes."]}}